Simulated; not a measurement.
{"formula": "Sc6Ga2C", "space_group": "Fm-3m", "property": "optical response and colour of a metal", "method": {"name": "r²SCAN", "program": "dft", "known_error": "In our tests on 21 metals, its reflectance near 633 nm missed the measured one by 4 percentage points in the median, but by 19 to 28 in copper, TiN and AuAl₂, and in an earlier test by 38 in VN."}, "notes": ["The spectrum is that of independent particles, without local fields or spin–orbit coupling. The free electrons' damping isn't calculated, but taken as 0.1 eV. The transitions between bands are smeared by 0.1 eV, and their lifetimes, which would smooth peaks and dips, are left out.", "A reflectance is a flat surface's at normal incidence, and the colour is that of its mirror reflection in daylight. They and ε are means over polarisations. The film is free-standing and has that mean ε, and the sunlight is AM1.5G. The sphere is far smaller than the wavelength, and a value for a range is a mean over photon energy. The dip is the lowest clear local minimum from 390 to 750 nm, and its place is only rough.", "These are the figures of the magnetic order that is given, and can change much with that order. The plasma energy and colour can be far off if the moments are false.", "The lowest plasmon is taken as the first energy at which ε₁ rises through zero with an ε₂ under 2, or under 5 if that zero is sharp. The strongest peak of energy loss can lie far higher. Over 8 eV ε₁ often grazes zero, so the plasmon can be many eV wide, and another zero could have counted. Its energy hasn't been tested against measurement."], "caution": "The crystal's structure or ground state is in some doubt; see the notes after the results.", "structure": {"cell": {"a": 8.867}, "sites": [["Sc", "24e", 0.247, 0, 0], ["Ga", "8c", 0.25, 0.25, 0.25], ["C", "4a", 0, 0, 0]], "relaxed_in": "r²SCAN", "starting_structure": "a calculated one from the Alexandria database"}, "values": {"unscreened_plasma_energy_of_free_electrons_eV": 2.24, "lowest_plasmon_eV": 14.05, "interband_onset_eV": null, "reflectance_percent": {"450 nm": 40, "550 nm": 44, "633 nm": 55, "650 nm": 56}, "permittivity_at_633_nm": {"ε1": -2.1, "ε2": 20}, "dip_in_reflectance": {"wavelength_nm": 460, "reflectance_percent": 40}, "interband_ε2": {"0.5 eV": 51, "0.75 eV": 28, "1 eV": 12, "1.25 eV": 19, "1.5 eV": 23, "2 eV": 18, "3 eV": 15, "5 eV": 11}, "plasmonic_quality_−ε1/ε2_at_633_nm": 0.11, "colour_CIELAB": {"L*": 73, "a*": 8, "b*": 5, "C*": 9}, "sunlight_absorbed_by_an_opaque_piece_percent": 51, "daylight_through_a_10_nm_film_percent": 33, "absorption_of_a_small_sphere_in_water_um2_per_um3": {"400 to 700 nm": 16, "700 to 1350 nm": 4.8}, "mean_interband_ε2_from_800_to_2500_nm": 24}, "ground_state": {"method": "r²SCAN", "program": "dft", "energy_above_hull_meV_per_atom": 33, "magnetic_order": "ferromagnetic", "kind_of_order_is_decided_in_this_method": false}, "notes_on_the_results": {"notes": ["The mean ε₁ first rises through zero at 0.29 eV, but with an ε₂ of 45 that is too damped to count as a plasmon. The lowest zero that is sharp, or has little loss, is the plasmon at 14.05 eV.", "Up to 8 eV, the mean ε₂ of the transitions between bands has local peaks of 51 at 0.5 eV, 23 at 1.7 eV, 15 at 3.0 eV and 15 at 4.8 eV. It is already over 1 at 0.3 eV, the lowest energy that is looked at, so no onset is given. A clear window, in which it stays under 1 just above the plasmon, is looked for only where the plasmon lies under 5 eV.", "Between 0.5 and 5 eV, a small sphere of it in water absorbs with its most prominent peak at 4.32 eV, where its cross-section for each volume is 38 μm² per μm³ and ε is 1.7 + 8.9i. By 5 eV that cross-section has risen further, to 47. The sphere's plasmon needs ε₁ near −3.5 and a small ε₂.", "The remaining notes are on the crystal's structure and ground state.", "The magnetic order is undecided, since the lowest states are too close to rank with confidence. DFT often gives a metal weak moments that the real one lacks, so this one's may not be real."]}, "run_times": {"this_property": ["r²SCAN single point with independent-particle optics (9 atoms, 8×8×8 k-mesh, 133 bands, k·p interpolation between the k-points, spin-polarised): 58 s on 4 vCPUs (AMD EPYC)."]}}